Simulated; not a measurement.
{"formula": "SrMoO4", "space_group": "I4_1/a", "property": "vacancy", "of": {"defect": "O vacancy", "charge": 0}, "method": {"name": "r²SCAN supercell, relaxed in a fixed cell", "program": "dft", "known_error": "In 25 pure metals the vacancy's energy was 0.3 eV from the measured one on average and up to 1.1 eV off, and O's in twelve oxides 0.8 eV and up to 1.9; no alloy or metallic compound was checked, and of magnetic compounds only two oxides, whose O vacancies were 0.3 and 0.9 eV too high."}, "notes": ["It is in a supercell of 60 atoms that repeats every 10.4 Å.", "In the compound the chemical potential of O is at most its element's, and wherever it is lower, the vacancy costs less by as much.", "Only the neutral defect was calculated, though in a crystal with a gap a charged one may cost less.", "The remaining notes are on the crystal's structure and ground state.", "In a wide-gap oxide of Ti, V, Nb, Ta, Mo or W, the gap in r²SCAN is typically 0 to 15% below the measured edge of absorption, by our tests."], "caution": "The crystal's structure or ground state is in some doubt; see the notes after the results.", "values": {"formation_energy_with_its_atom_put_in_its_element_eV": 5.39, "the_same_with_no_atom_moved_eV": 5.57, "element_as": "O₂ molecules", "change_of_net_moment_muB": 0.0}, "structure": {"origin_choice": 2, "cell": {"a": 5.411, "c": 11.987}, "sites": [["Sr", "4a", 0, 0.25, 0.125], ["Mo", "4b", 0, 0.25, 0.625], ["O", "16f", 0.138, 0.0137, 0.7065]], "relaxed_in": "r²SCAN", "starting_structure": "a measured one from the Crystallography Open Database"}, "ground_state": {"method": "r²SCAN", "program": "dft", "energy_above_hull_meV_per_atom": 0, "magnetic_order": "none"}, "notes_on_the_results": {"notes": ["Relaxing moves the nearest atom, Mo, by 0.06 Å outwards.", "The crystal's gap in r²SCAN is 4.16 eV, and the vacancy leaves 2.0 electrons in it, about 2.8 eV above the valence band.", "A learned potential (PET-OMat) gave DFT its first guess, and found no other low minimum by pushing the atoms around this vacancy.", "The remaining notes are on the crystal's structure and ground state.", "Learned potentials relaxed some other structures of this formula and put them higher, and DFT didn't calculate them, so one may still be lower."]}, "run_times": {"this_property": ["The learned potential PET-OMat, relaxations of a supercell with a vacancy (59 atoms, 1 defect position): 58 s on 16 vCPUs (Intel Xeon).", "r²SCAN relaxation in a fixed cell, 2 runs (2×2×2 k-mesh): 1.8 min (59 atoms, 8 steps) and 2.1 min (60 atoms, 4 steps) on 16 vCPUs (AMD EPYC).", "r²SCAN single point, 4 runs (59 atoms): from 18 s (2×2×2 k-mesh) to 2.6 min (2×2×2 k-mesh, spin-polarised) on 16 vCPUs, summing to 4.9 min.", "r²SCAN single point, 2 runs (12 atoms): 4 s (40 k-points) and 6 s (135 k-points) on 4 vCPUs (AMD EPYC).", "Together these used 2.6 vCPU-hours.", "Its runs, timed or not, include those on the perfect crystal, but not any shared ones behind its element's energy."]}}